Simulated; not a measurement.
{"formula": "LuTaO4", "space_group": "P2/c", "property": "point defect", "of": {"defect": "Ta on Lu's site"}, "method": {"name": "DD-RSH-CAM supercell at one k-point, with the atoms held where r²SCAN left them after a search in PBEsol, and corrected for its size", "program": "VASP 6.6.1, with our DFT code for the band gap and the permittivities, and pydefect 0.10.1 for the correction", "known_error": "This sort of defect wasn't checked systematically, but donors' levels deeper than 0.1 eV were 0.4 eV from measured ones on average, and anion vacancies' 0.2 eV."}, "notes": ["Charges from +2 to −4 were calculated, in a supercell of 96 atoms whose images lie 10.9 Å apart. There, at one mean-value k-point, away from Γ, VASP relaxed 30 defect structures with PBEsol, and then, with r²SCAN, the best at each charge that the defect held. A relaxation stops, often at its first step in the second functional, once it is predicted to gain under 4 meV more in the first or 8 meV in the second, and that gain is counted. One that runs out of steps may have up to 50 meV left. The size correction (after Kumagai and Oba) uses a static permittivity of 14 to 26 by axis.", "Each charge's spin was chosen in PBEsol, at a k-point that splits degenerate levels, so a higher one may be the true one. Places off the site weren't searched at a charge of +2, and so small an ion may lie lower at one. Only the nearest neighbours are listed, so longer bonds may be left out.", "The remaining notes are on the crystal's structure and ground state.", "In a wide-gap oxide of Ti, V, Nb, Ta, Mo or W, the gap in r²SCAN is typically 0 to 15% below the measured edge of absorption, by our tests.", "With spin–orbit coupling a gap in r²SCAN is usually too narrow, so it needn't be nearer the real one than the gap without."], "caution": "Some of these results are doubtful; see the notes after them.", "structure": {"cell": {"a": 5.054, "b": 5.426, "c": 5.232, "beta": 96.04}, "sites": [["Lu", "2e", 0, 0.231, 0.25], ["Ta", "2f", 0.5, 0.6968, 0.25], ["O", "4g", 0.2476, 0.0832, 0.595], ["O", "4g", 0.2669, 0.4328, -0.001]], "relaxed_in": "r²SCAN", "starting_structure": "a calculated one from the Materials Project"}, "values": {"host_band_gap_eV": 6.96, "stable_charges": [2, 1, 0, -1, -2, -3, -4], "transition_levels": [{"charges": "+2/+1", "above_valence_band_eV": 4.6, "below_conduction_band_eV": 2.35}, {"charges": "+1/0", "above_valence_band_eV": 5.57, "below_conduction_band_eV": 1.38}, {"charges": "0/-1", "above_valence_band_eV": 5.89, "below_conduction_band_eV": 1.06}, {"charges": "-1/-2", "above_valence_band_eV": 6.14, "below_conduction_band_eV": 0.81}, {"charges": "-2/-3", "above_valence_band_eV": 6.3, "below_conduction_band_eV": 0.65}, {"charges": "-3/-4", "above_valence_band_eV": 6.86, "below_conduction_band_eV": 0.1}]}, "ground_state": {"method": "r²SCAN", "program": "our DFT code", "energy_above_hull_meV_per_atom": 0, "magnetic_order": "none"}, "notes_on_the_results": {"notes": ["VASP then ran DD-RSH-CAM on seven of the defect's structures and on the perfect cell, with the atoms held. Those are the states that were stable in r²SCAN or might become so, and the hybrid hasn't tested any other charge. The valence-band top is the perfect cell's highest level, moved by r²SCAN's step from its k-point to the true top, and the gap of 7.0 eV is DD-RSH-CAM's by our DFT code. These values leave out spin–orbit coupling, which narrows the ground state's gap by 0.10 eV. DD-RSH-CAM's share of exact exchange falls from 100% at short range to 23% at long range, which is the inverse of the crystal's electronic permittivity, and is half way between at 0.3 Å. Where a band edge is made of d levels whose shell isn't full, DD-RSH-CAM's gap can be far too wide: by 1 to 3 eV in the monoxides from MnO to NiO (Liu et al., 2020, J. Phys.: Condens. Matter 32, 015502). In our tests it is 0.7 eV too wide in TiO₂, whose shell is empty, and in LiCoO₂, whose cobalt has no moment, it is 6.5 eV where HSE06 gives 4.2.", "As the Fermi level rises through the gap, the defect's charge goes from +2 to +1, then 0, then −1, then −2, then −3, then −4. (+2/+1) lies 4.60 eV above the valence-band top and 2.35 eV below the conduction-band bottom. (+1/0) lies 5.57 eV above the valence-band top and 1.38 eV below the conduction-band bottom. (0/−1) lies 5.89 eV above the valence-band top and 1.06 eV below the conduction-band bottom. (−1/−2) lies 6.14 eV above the valence-band top and 0.81 eV below the conduction-band bottom. (−2/−3) lies 6.30 eV above the valence-band top and 0.65 eV below the conduction-band bottom. (−3/−4) lies 6.86 eV above the valence-band top and 0.10 eV below the conduction-band bottom.", "Counting from the valence-band top, the study from r²SCAN's energies, in HSE06's gap of 5.8 eV, has (+2/+1) at 4.08 eV; (+1/0) at 4.86 eV; (0/−1) at 4.98 eV; (−1/−2) at 5.13 eV; (−2/−3) at 5.55 eV. That puts (+2/+1) 1.67 eV, (+1/0) 0.89 eV, (0/−1) 0.77 eV, (−1/−2) 0.62 eV and (−2/−3) 0.20 eV below HSE06's conduction-band bottom.", "At a charge of +2, it has 8 O at 2.02 to 2.50 Å, where Lu had 8 O at 2.23 to 2.54 Å. At a charge of +1, with one unpaired electron and 91% of the atoms' spin on one Ta, it has 8 O at 2.10 to 2.45 Å, where Lu had 8 O at 2.23 to 2.54 Å. At a charge of 0, with two unpaired electrons and 80% of the atoms' spin on one Ta, it has 7 O at 2.10 to 2.39 Å, where Lu had 8 O at 2.23 to 2.54 Å (of which 1 O is now 3.07 Å away). At a charge of −1, with one unpaired electron and 81% of the atoms' spin on one Ta, it has 6 O at 1.99 to 2.24 Å, where Lu had 8 O at 2.23 to 2.54 Å (of which 2 O are now 2.95 to 3.54 Å away), and one O atom has moved 1.1 Å away from the defect's site. At a charge of −2, it has 6 O at 1.97 to 2.36 Å, where Lu had 8 O at 2.23 to 2.54 Å (of which 2 O are now 2.93 to 3.55 Å away), and lies 0.3 Å off the site, and one O atom has moved 1.2 Å away from the defect's site.", "At a charge of −3, DD-RSH-CAM leaves a force of 1.4 eV/Å, net of any in the perfect cell, on an atom, so that state might gain up to some tenths of an eV by relaxing.", "Where Ta has a partly filled d or f shell, its levels are less sure, since its structures and spins are r²SCAN's, and a hybrid too can misplace such a shell. That near the conduction-band bottom, and at so high a charge, (−3/−4) may not lie in the gap at all, given the error of the correction for the cell's size.", "The charge −2 is stable by only 0.08 eV, which is within this method's error, so it may not be stable at all. In the study in r²SCAN, the last electron at a charge of −2, −3 and −4 is bound hardly more deeply, if at all, than one that traps itself in the perfect crystal, which gains 0.53 eV with its self-interaction avoided. So it may belong or pass to the host, and those charges may not be stable."]}, "run_times": {"this_property": ["Our DFT code, r²SCAN DFPT permittivity and Born charges with their ground state (12 atoms, 72 k-points, further k-points of its own for the field's response): 17 s on 4 vCPUs (Intel Xeon Platinum 8488C).", "Our DFT code, RPA@r²SCAN dielectric matrix at one q-point with its ground state (12 atoms, 4 k-points, 1,281 empty bands, 150 eV screening cutoff): 12 s on 16 vCPUs (AMD EPYC).", "Our DFT code, DD-RSH-CAM single point (12 atoms, 40 k-points): 25 s on 16 vCPUs (AMD EPYC).", "Our DFT code, DD-RSH-CAM's screened stand-in single point with band energies (12 atoms, 40 k-points, bands at 5 k-points): 60 s on 16 vCPUs (AMD EPYC).", "Our DFT code, r²SCAN single point (12 atoms, 72 k-points): 11 s on 4 vCPUs (Intel Xeon).", "Our DFT code, HSE06 single point with band energies (12 atoms, 40 k-points, bands at 5 k-points): 46 s on 16 vCPUs (AMD EPYC).", "Our DFT code, r²SCAN single point with band energies (12 atoms, 126 k-points, bands at 4 k-points): 14 s on 4 vCPUs (Intel Xeon Platinum 8259CL).", "Our DFT code, r²SCAN DFPT Γ-point phonons, permittivity and Born charges with their ground state (12 atoms, 72 k-points, further k-points of its own for the field's response): 4 s on one H100 GPU.", "pydefect, finite-size charge corrections, 35 runs: 2 to 3 s each on 4 vCPUs, summing to 74 s.", "Its runs, timed or not, include those on the perfect crystal, and the semilocal search for the defect's structures."]}}